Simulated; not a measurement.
{"formula": "MgGa2O4", "space_group": "Cm", "property": "refractive index and optical absorption", "method": {"name": "r²SCAN by independent particles, moved to HSE06's gap, without excitons, local fields, phonons or spin–orbit coupling", "program": "dft", "known_error": "In our tests on 54 crystals with direct gaps over 1.2 eV, it missed the refractive index measured below the gap by 3% on average, while Abbe numbers were about a quarter too high, and absorption near the edge was often only half the measured."}, "notes": ["The remaining notes are on the crystal's structure and ground state.", "The gap in r²SCAN is typically 20 to 30% too narrow, by our tests."], "caution": "The crystal's structure or ground state is in some doubt; see the notes after the results.", "values": {"refractive_index_at_long_wavelengths": 1.82, "electronic_permittivity": 3.32, "refractive_index_at_589_nm": 1.85, "birefringence_at_long_wavelengths": 0.01, "birefringence_at_589_nm": 0.009, "abbe_number": 46, "onset_of_direct_absorption_at_1_per_μm_eV": 4.67, "onset_above_band_gap_eV": 0.11, "onset_of_direct_absorption_at_10_per_μm_eV": 5.51, "direct_absorption_at_589_nm_per_μm": 0, "efficiency_of_an_ideal_solar_cell_0.5_μm_thick_by_direct_absorption_percent": 0.0}, "measured": ["Measured on MgGa2O4 (spinel, Fd-3m): refractive index 1.88 (single crystal, at 600 nm, ellipsometry).", "Measured on MgGa2O4 (spinel, Fd-3m): refractive index 2 (single crystal, at 300 nm, ellipsometry)."], "structure": {"cell": {"a": 10.115, "b": 5.895, "c": 14.3, "beta": 90.08}, "sites": [["Mg", "2a", 0, 0, 0], ["Mg", "2a", 0.0052, 0, 0.6243], ["Mg", "2a", 0.1666, 0, 0.1664], ["Mg", "2a", 0.3327, 0, 0.3331], ["Mg", "2a", 0.5007, 0, 0.4984], ["Mg", "2a", 0.8347, 0, 0.834], ["Ga", "2a", 0.327, 0, 0.7068], ["Ga", "2a", 0.3402, 0, 0.9573], ["Ga", "2a", 0.6604, 0, 0.0444], ["Ga", "2a", 0.6666, 0, 0.6616], ["Ga", "2a", 0.6727, 0, 0.2868], ["Ga", "2a", 0.9932, 0, 0.3778], ["Ga", "4b", 0.0827, 0.247, 0.8342], ["Ga", "4b", 0.2487, 0.2527, 0.4985], ["Ga", "4b", 0.4166, 0.2499, 0.1667], ["O", "2a", 0.0073, 0, 0.7627], ["O", "2a", 0.1644, 0, 0.9129], ["O", "2a", 0.1705, 0, 0.4211], ["O", "2a", 0.3293, 0, 0.5766], ["O", "2a", 0.3379, 0, 0.0889], ["O", "2a", 0.4946, 0, 0.2445], ["O", "2a", 0.5077, 0, 0.7509], ["O", "2a", 0.6618, 0, 0.9103], ["O", "2a", 0.67, 0, 0.4177], ["O", "2a", 0.821, 0, 0.5782], ["O", "2a", 0.8381, 0, 0.0871], ["O", "2a", 0.9954, 0, 0.2445], ["O", "4b", 0.075, 0.2413, 0.0868], ["O", "4b", 0.096, 0.2701, 0.5796], ["O", "4b", 0.2417, 0.2641, 0.7504], ["O", "4b", 0.2584, 0.2408, 0.2448], ["O", "4b", 0.4078, 0.2418, 0.4204], ["O", "4b", 0.4242, 0.2568, 0.9131]], "relaxed_in": "r²SCAN", "starting_structure": "a calculated one from the Alexandria database"}, "ground_state": {"method": "r²SCAN", "program": "dft", "energy_above_hull_meV_per_atom": 12, "magnetic_order": "none"}, "notes_on_the_results": {"notes": ["Every transition is moved up by 1.08 eV, which makes the least direct gap 4.55 eV, as in HSE06. That is also its band gap.", "The transition across r²SCAN's least direct gap, at Γ, is allowed: its Kane energy 2|p|²/m is 1.84 eV, as a mean over polarisations. That is summed over the 2 transitions within about 0.03 eV of the lowest.", "Some polarisation reaches 1 per μm at 4.59 eV, and at 4.80 eV all of them do, a spread of 0.20 eV. The first polarisation lies at 41° from a and the last at 39° from a, 79° apart.", "The onsets share the error of HSE06's gap. In our tests on crystals other than halides to which it gave 4 to 6 eV, HSE06 missed 14 measured band gaps by 0.4 eV on average, nearly always too narrow, and 28 edges of absorption by as much, either way.", "The remaining notes are on the crystal's structure and ground state.", "The crystal lies 12 meV per atom above another structure of this formula, one from OQMD in space group P4_122."]}, "run_times": {"this_property": ["HSE06 single point with band energies (42 atoms, 16 k-points, bands at 3 k-points): 61 s on 16 vCPUs (AMD EPYC).", "r²SCAN single point with independent-particle optics (42 atoms, 42 k-points, 283 bands, k·p interpolation between the k-points): 54 s on 16 vCPUs (AMD EPYC).", "r²SCAN single point with independent-particle optics (42 atoms, 42 k-points, 1 k-point for the optics, 60 empty bands): 34 s on 16 vCPUs (AMD EPYC).", "Together these used 40 vCPU-minutes."]}}